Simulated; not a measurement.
{"formula": "LaCo2AsN", "space_group": "Cmcm", "property": "phonon-limited electrical resistivity", "method": {"name": "An attempt at harmonic phonons and their coupling to each spin's electrons by linear response in PBEsol, without spin–orbit coupling, and then at the Boltzmann equation with the spins held as they came out, whose result our own script scales to the converged plasma energies", "program": "dft"}, "notes": ["Magnons and disorder of the spins are left out. They add to the resistivity and mix the two spins' currents, the more so the nearer the ordering temperature is, which isn't calculated here.", "These numbers are for spins that are held in order, which can itself make directions differ. If the real crystal orders only below 300 K, or not at all, then at 300 K its current isn't polarised, and any disordered moments may scatter more than the phonons do.", "It's in PBEsol since we don't run r²SCAN's linear response on magnets.", "The remaining notes are on the crystal's structure and ground state.", "r²SCAN can give a metal moments that are too large, or that the real one lacks, and can choose the wrong order.", "r²SCAN puts the magnetic metals Cr, Fe and Co too low in energy beside many of their compounds, so this crystal's energy above the hull may be too high."], "caution": "Some of these results are doubtful; see the notes after them.", "structure": {"cell": {"a": 3.768, "b": 11.085, "c": 7}, "sites": [["La", "4c", 0, 0.4581, 0.25], ["Co", "8f", 0, 0.1671, 0.0521], ["As", "4c", 0, 0.7306, 0.25], ["N", "4a", 0, 0, 0]], "relaxed_in": "r²SCAN", "starting_structure": "a calculated one from the Materials Project"}, "values": {"resistivity_300K_microohm_cm": null}, "ground_state": {"method": "r²SCAN", "program": "dft", "energy_above_hull_meV_per_atom": 19, "magnetic_order": "antiferromagnetic"}, "notes_on_the_results": {"notes": ["No value is given. PBEsol loses or turns 54% of its moments, so the response would be of another state than the ground state's. Either state may be the real one.", "The run's numbers follow all the same. They may be far off.", "The DFT code relaxed the crystal again in PBEsol, starting from the ground state's magnetic order, where its volume is 4.5% smaller and its cell's proportions change by 2%. The moments within its atoms' spheres are 52% below the ground state's. Linear response gave its harmonic phonons and their coupling to each spin's electrons, on a mesh that stands for a supercell 13 Å wide.", "With the spins held as they came out, the Boltzmann equation gives a perfect crystal 63.1 μΩ cm from phonons at 300 K, as the inverse of its mean conductivity. It is 65.8 along a, 66.9 along b and 57.4 along c. The mean free path, weighted by the current, is 4.16 nm.", "Carriers, in PBEsol: those of each spin have a plasma energy of 1.65 eV and 0.29 states per eV per atom, with λ = 0.30 and λ_tr = 0.30. λ_tr counts each collision by how much it turns the current.", "By Ziman's formula, each spin's conductivity goes as its plasma energy squared over λ_tr. If only phonons scatter, and no collision flips a spin, the current's spin polarisation is then 0% in size in the mean over directions, and up to 8% along the best one. It has no sign, since neither spin is clearly the majority.", "By Drude's formula, the resistivity is scaled from the plasma energies on the Fermi surface's mesh to the converged ones. On half as many points along each axis of that mesh, it differs by up to 3%. For any spin that carries much of the current, the full mesh's density of states is within 3% of the converged one. The phonons' own mesh wasn't refined. At q = (0, 0, 0.5), q = (0, 1, 0.5) and q = (0.5, 0.5, 0) in the reciprocal axes of the cell that is given, where a distortion would double the primitive cell, the phonons are merely interpolated, so an instability there could be missed."], "on_the_method": {"known_error": "It leaves out magnons and disorder of the spins, and in our tests it gave 0.24 to 0.79 times the measured resistivities of seven magnets that are ordered at 300 K, and Fe's current a polarisation of 21%, against 77% measured in a film (arXiv:2412.20531). Those runs had passed the checks that this one failed."}}, "run_times": {"this_property": ["PBEsol single point (10 atoms, 72 k-points, spin-polarised): 15 s on 4 vCPUs (Intel Xeon).", "PBEsol single point (10 atoms, 750 k-points, spin-polarised): 16 s on 16 vCPUs (Intel Xeon).", "PBEsol relaxation (10 atoms, 300 k-points, spin-polarised, 7 steps): 20 s on 16 vCPUs (Intel Xeon).", "PBEsol DFPT electron–phonon coupling with its ground state and Boltzmann resistivity (10 atoms, 324 k-points, 12-point q-mesh, 6,144-point fine k- and q-mesh, spin-polarised): 90 min on 60 vCPUs (Intel Xeon).", "Together these used 90 vCPU-hours."]}}